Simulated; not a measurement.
{"film": "Mo", "face": "Mo(321)", "precursor": "MoO2I2", "co_reactants": ["CH3OH"], "about": "A calculated cycle of thermal atomic layer deposition (ALD), in growth on one face of the film itself, so it says nothing of nucleation on another material. Its values are calculated, and use a measurement only where they say so. The precursor and the process may never have been tried, and volatility wasn't calculated. * marks an adsorbed species, (g) a gas and (s) a solid. Formulas show which atoms are joined, and no multiple bonds.", "caveat": "In rev-vdW-DF2's tests of this slab with Cl, CO and an adatom, a finer k-mesh than the energies' moved an energy of adsorption by up to 0.02 eV (0.9%), a wider cell (where the site was the same) by 0.010 eV (0.5%), and more held layers by 0.007 eV (0.4%), where the percentages are of those energies' mean size.", "series": ["Thermal ALD on Mo(321) with CH3OH, in which the metal's precursor changes", "Thermal ALD on Mo(321) from MoO2I2, in which the co-reactant changes", "Thermal ALD from MoO2I2 and CH3OH, in which the film or its face changes"], "conditions": "MoO2I2 at 10 Pa for 2 s, then CH3OH at 100 Pa for 10 s, each followed by 5 s in vacuum.", "method": {"slab": "The slab was cut from the crystal at rev-vdW-DF2's lattice (a = 3.149 Å), and is 8.2 Å thick, with its lowest 45% of atoms held. It has narrow (110) terraces, between close-packed steps.", "dft": "Plane-wave PAW DFT in our DFT code. Each adsorbed fragment and each step was calculated alone on a slab about 11 to 14 Å wide. Learned potentials proposed poses and paths, and rev-vdW-DF2 gave the structures and the adsorbates' harmonic vibrations. r²SCAN+rVV10, optB88-vdW and RPBE are single points on those. optB88-vdW is close kin to rev-vdW-DF2, so their agreement shows little. RPBE has no dispersion, and can leave a molecule unbound on those structures, which acts as a false barrier to its landing, so its kinetics means little for bulky precursors.", "network": "The steps were listed by rule: the loss of each ligand, the scissions of small fragments, chosen transfers of H and of ligands, and the ways to volatile products. A step outside that list may be faster. A metal complex or silane that any of our cycles doses is taken only in the pose in which it lands, even where a step makes it on the face. Some have a form that is lower by 0.2 to about 2 eV, so such a step can be far too slow. No step here joins C* to C2*, which can matter. ", "rates": "Harmonic transition-state theory, on the adsorbates' own modes less a saddle's lowest, with those under 50 cm⁻¹ raised to that, and ideal gases with their full entropy. There's no tunnelling, and equivalent paths count once. Diffusion and a molecule's landing in its adsorbed state are assumed to have no barrier. An atom joins or leaves a solid, with no barrier, as a bare adatom. On a flat face a lone one usually lies well above the solid, so the last ligand may leave more easily at a real step or island. A metal atom can also do so with one of the face's O, as at a kink, and in a further run with one halogen. Either can give etching, which may or may not be real. Where DFT's layers of a compound film's own elements, or of Al or Zn, gather into islands, atoms also pass straight between those and the solids, which can speed etching as well as growth, though a step's values are a lone adatom's. Other atoms first have to leave theirs.", "simulation": "Our own mean-field rate equations, with 15 sites a nm² and nothing fitted to measurements, ran from the clean face for up to 100 cycles. Residues can go on building up for thousands, so even a growth that isn't marked as still changing may later fall, or stop. By-products never return, one with a metal, Si or B but no C or H leaves no faster than its vapour pressure in that functional allows (where it isn't also a reactant, and the calculated solids and 100 Pa of O2 can make it up; RPBE's is often many powers of ten above the others', and can give false etching), and the face keeps its structure. In a cycle, residues stay on top and block the face, and a solid that their chemical potentials favour is only noted. The precursor was also run by itself, on the steps that all its cycles on this face share, and once more with its metal's carbides, nitrides, oxides and phosphides free to grow and one atomic layer of the film within reach. Any carbon of its own can also become graphite, with no barrier, in a third such run, and in no other. In those three its own O, and its N except on a nitride, are crowded as its other fragments are. No other solid has a surface of its own, so the model can miss the growth of an oxide that ends a real window. The cycles ended sooner only where they repeated exactly, or were very slow to integrate. Any others are marked as still changing if their deposit varied by over 5% plus 0.005 atoms a nm² in the last 30, unless they swing. A swing's mean can depend on the time steps. Bare foreign adatoms that are under 1e-20 a site name no solid, unless the face also holds islands of them, or bare carbon chains. A gas whose solids weren't calculated is assumed to have another halide's vapour pressure: MoOI4 takes MoOBr4's. In rev-vdW-DF2 at 300 °C, 37 pairs of one metal's like chlorides, bromides and iodides, of which at least one was under 100 Pa, differed by a mean 0.8 powers of ten (6% of the free energy of vaporisation), and Mo's and Rh's fluorides by up to 4.", "crowding": "A fragment's binding weakens as in DFT's layers of it, or of one with the same two or more atoms other than H, and steeply beyond the densest, which a small cell can make too sharp for a large ligand. Any other, and NH3, is raised by the layer's spreading pressure times its van der Waals footprint, and if it's volatile by at most its binding. Any attraction in DFT's layers is left out, unless single atoms gather into islands. A gas with a calculated vapour pressure counts as volatile above 1e-4 Pa, a sharp switch that can itself start or stop the growth. Only this cycle's own layers lend their curves, so another cycle on this face may crowd the same fragment differently. A molecule that may lie on top of the layer takes almost no room, so one that evaporates slowly can pile up past a layer. A metal complex's saddle is raised as its reactants are, and any other by the mean of its two sides. There are no hydrogen bonds between unlike species, so NH3 and H2O are hindered too much. In 5678 of our rev-vdW-DF2 calculations of a fragment or a saddle in a layer of another, made after this rule was chosen, the mean rise was 0.52 eV, and 0.80 eV by this rule, whose mean error was 0.50 eV (77% of the rises' mean size). 40% of those layers were of O, CO, Cl or F, and 75% on pure metals. A full layer can jam, since a step's products need their whole size in it, which can give a false lack of growth. Growth can be very sensitive to those sizes: making one residue 7% smaller cut one cycle's a hundredfold, and giving fragments that differ only in H their own sizes, in place of one, moved some onsets by over 200 K, in several functionals alike. The model also assumes that H crowds only H, that bare metal atoms crowd only each other, that a co-reactant's own O, N, halogen, Si, B, Al or Zn species crowd only each other (but for O beside a halide or oxide precursor), and that all the rest crowd each other. In DFT's layers those groups do crowd each other. The assumption stands in for a real layer's defects and for reactions on top of it, so the groups' amounts can add up to more than a real face holds. One further run has a single group."}, "checks_against_measurements": ["This model missed our pass mark against published processes (70% of each outcome right, and temperatures within 50 K, better than guessing their median and 75% in order). So did an earlier version, whose cases guided its changes. It ran at its own doses, on flat faces, and is fitted to no case, but wasn't built blind to any. Growth counted, self-limited or not, at any temperature that the paper tried, unless one foreign solid stayed favoured. The figures are rev-vdW-DF2's. Its new cases are too few for a pass. Of 6 processes that grew the metal, it grew it in 3, but all of those are just old cases with one more dose. In 6 that grew an oxide or a nitride, it grew no metal, but nothing else either. For 7 precursors, its temperatures of decomposition were a mean 219 K from the published ones (42% of the absolute temperature; +162 K with its sign), or 120 K (23%; +40 K) if their carbon can become graphite, against 85 K for guessing their median. Many of the published ones are only upper bounds, and one is disputed. On the old cases, which are no test of the changes, it grew the metal in 19 of the 24 that did (RPBE in 4, and rev-vdW-DF2 in 2 if every adsorbate crowds every other), and wrongly in 3 of the 11 that didn't. It was off by 78 K (16%; +58 K) in 18 lowest reported temperatures of growth, against 47 K for guessing, and by 267 K (50%; +255 K) in 8 of decomposition, or 126 K (24%; +37 K) with graphite, against 86 K. Temperatures outside 50 to 650 °C count as those ends, and without graphite 9 of the 15 precursors didn't decompose below 650 °C. Most of the processes that grew the metal burn the ligands of Ru, Rh or Ir, and none confirms the model's growth from a chloride, or of a silicide or an aluminide.", "Against the tabulated enthalpies of 26 whole reactions of 12 precursors (halides, carbonyls and RuO₄), for each molecule of precursor, the mean absolute error was 1.57 eV (47% of the mean size) in rev-vdW-DF2, 1.59 (47%) in r²SCAN+rVV10, 1.94 (57%) in optB88-vdW and 1.76 (52%) in RPBE. Every one was too far uphill in every method, so the methods' spread doesn't show this error. VASP repeated three of them in all but RPBE, and was a further 0.05 to 0.36 eV uphill (2% to 13% of the error). In rev-vdW-DF2, 93 differences between them of over 0.3 eV (5.1 on average) were 15% off, and 95% had the right sign. So rev-vdW-DF2 missed our pass mark (0.5 eV and 15%). For 3 that burn two precursors' ligands, the mean absolute error was 5.53 eV (8.9% of the mean size) in rev-vdW-DF2, 4.46 (7.1%) in r²SCAN+rVV10, 5.67 (9.1%) in optB88-vdW and 4.88 (7.8%) in RPBE. So rev-vdW-DF2 missed our pass mark (the same).", "Against 15 barriers of small molecules on Ru, Rh, Ir and NiAl, derived from measurements (three are those of functionals that match molecular beams, one of them RPBE), the mean absolute error was 0.41 eV (46% of the mean size) in rev-vdW-DF2, 0.50 (55%) in r²SCAN+rVV10, 0.35 (39%) in optB88-vdW and 0.16 (18%) in RPBE. On average rev-vdW-DF2 put the 7 from the gas 0.56 eV (77%) too low, the 5 splittings on the surface 0.29 eV (31%) too low and the 3 recombinations 0.28 eV (22%) too high. In rev-vdW-DF2, 29 differences between them of over 0.2 eV (0.87 on average) were 58% off, and 86% had the right sign. So rev-vdW-DF2 missed our pass mark (0.2 eV and 25%, with differences under 50% off and 85% right in sign). RPBE met it. Trends between faces are barely tested. No measured case had a halogen, a precursor or a large ligand, or was on Mo or a silicide.", "Against 9 binding energies of H, O and small molecules on Ru, Rh and Ir, derived from measurements, the mean absolute error was 0.33 eV (29% of the mean size) in rev-vdW-DF2, 0.49 (43%) in r²SCAN+rVV10, 0.33 (29%) in optB88-vdW and 0.29 (25%) in RPBE. In rev-vdW-DF2, all of them were too strong. RPBE's error is mostly that of NH₃ and two alkanes, which it binds too weakly or not at all. In rev-vdW-DF2, 7 differences between them of over 0.2 eV (0.61 on average) were 25% off, and 100% had the right sign. So rev-vdW-DF2 missed our pass mark (0.2 eV and 25%, with differences under 50% off and 85% right in sign). Trends between faces are barely tested. No measured case had a halogen, a precursor or a large ligand, or was on Mo or a compound."], "this_network": {"fragments": 57, "steps": {"with a saddle": 103, "with no saddle on their lowest proposed path": 5, "with an estimated top": 5, "dropped, since a fragment of theirs falls apart by itself": 1}, "layers": 11}, "how_steps_are_given": "Each functional's list is the reaction energy and the barrier (electronic, in eV), and log10 of the rate constant per second at 200, 300 and 400 °C. All are for the bare face, and count from reactants that lie apart, so crowding changes them. A rate is the constant times each reactant's coverage, and a landing's is for one site at its dose's pressure. The bonds and the prefactor are rev-vdW-DF2's, and the prefactor goes with the electronic barrier at 300 °C. The lists of fastest steps rank only scissions, chosen transfers and desorption, and not additions or most other reverse steps, which may be faster.", "cycle": {"simulation": "rev-vdW-DF2's at 400 °C", "outcome": "no growth of Mo, with solid MoO2 favoured", "route": "A closed route for one unit of film, which doesn't run at any useful rate. It's pieced together from the commonest steps in any of that simulation's cycles, with a preference for taking up a co-reactant and for ordinary by-products.", "net": {"reaction": "MoO2I2(g) + 3 CH3OH(g) → Mo(s) + 3 HCHO(g) + 2 H2O(g) + 2 HI(g)", "electronic energy, and free energy at 200, 300 and 400 °C with each gas at 1 bar, in eV": {"rev-vdW-DF2": [4.07, 1.65, 1.26, 0.86], "r²SCAN+rVV10": [4.4, 1.99, 1.59, 1.19], "optB88-vdW": [4.25, 1.84, 1.44, 1.04], "RPBE": [4.07, 1.66, 1.26, 0.86]}, "agreement": "The functionals agree on the sign at 300 °C, where they differ by up to 0.33 eV, or 24% of its mean size.", "by_other_methods": {"about": "Enthalpy at 298 K, partly from measurement. The gases and the solid's free atoms are in each method, in Gaussians, with rev-vdW-DF2's vibrations. The atoms condense by their elements' measured enthalpies of sublimation (CRC Handbook, 2000), and a compound forms from its elements in rev-vdW-DF2. It has no spin–orbit coupling, whose lowering of a heavy atom would put deposition further downhill. No rate or simulation uses it. Against the tabulated enthalpies of 12 reductions of gaseous halides and oxides by H₂, the mean absolute error was 0.46 eV (20% of the mean size) in ωB97M-V, 0.55 (23%) in ωB97M(2) and 0.35 (15%) in CCSD(T). So ωB97M-V missed our pass mark (0.5 eV and 15%). On the 26 reactions by which the slabs' methods were checked, the mean absolute error was 0.72 eV (21% of the mean size) in ωB97M-V, 0.85 (25%) in ωB97M(2) and 0.32 (9.4%) in CCSD(T). On the 3 that burn ligands, the mean absolute error was 1.68 eV (2.7% of the mean size) in ωB97M-V, 1.68 (2.7%) in ωB97M(2) and 0.32 (2.1%) in CCSD(T) (on the 1 that gave a value). No scored case had Rh or Ir.", "enthalpy_at_25_°C_eV": {"CCSD(T)": 2.36, "ωB97M-V": 1.78, "ωB97M(2)": 2.94}}}, "doses": [{"dose": "MoO2I2", "sum": "MoO2I2(g) + 2 H* → Mo(s) + 2 HI(g) + 2 O*", "steps": [{"step": "MoO2I2(g) → MoO2I2*", "rev-vdW-DF2": [-7.06, 0.0, 3.6, 3.6, 3.5], "r²SCAN+rVV10": [-7.81, 0.0, 3.6, 3.6, 3.5], "optB88-vdW": [-6.9, 0.0, 3.6, 3.6, 3.5], "RPBE": [-4.81, 0.0, 3.6, 3.6, 3.5]}, {"step": "MoO2I2* → MoOI2* + O*", "note": "In DFT further bonds parted beyond its top.", "rev-vdW-DF2": [-0.68, 0.19, 10.5, 10.8, 11.1], "r²SCAN+rVV10": [-0.75, 0.18, 10.6, 11.0, 11.2], "optB88-vdW": [-0.67, 0.15, 10.9, 11.2, 11.4], "RPBE": [-0.84, 0.09, 11.6, 11.8, 11.9], "bonds_at_the_saddle": "Mo–O 2.37 Å", "log10_prefactor": 12.5}, {"step": "MoOI2* → MoOI* + I*", "rev-vdW-DF2": [-0.28, 0.06, 11.4, 11.5, 11.6], "r²SCAN+rVV10": [-0.34, 0.05, 11.5, 11.6, 11.7], "optB88-vdW": [-0.3, 0.04, 11.6, 11.7, 11.7], "RPBE": [-0.4, 0.01, 11.9, 11.9, 12.0], "bonds_at_the_saddle": "Mo–I 4.05 Å", "log10_prefactor": 12.0}, {"step": "MoOI* → MoO* + I*", "rev-vdW-DF2": [-0.04, 0.11, 10.7, 11.0, 11.1], "r²SCAN+rVV10": [-0.05, 0.14, 10.5, 10.7, 10.9], "optB88-vdW": [-0.04, 0.08, 11.0, 11.2, 11.3], "RPBE": [-0.08, 0.06, 11.3, 11.4, 11.5], "bonds_at_the_saddle": "Mo–I 4.13 Å", "log10_prefactor": 11.9}, {"step": "MoO* → Mo(s) + O*, as at a kink, with no saddle by assumption", "reaction_energy_eV": {"rev-vdW-DF2": -0.34, "r²SCAN+rVV10": -0.37, "optB88-vdW": -0.3, "RPBE": -0.28}}, {"step": "H* + O* → OH*", "times": "2", "rev-vdW-DF2": [0.78, 1.6, -3.4, -0.5, 1.6], "r²SCAN+rVV10": [0.85, 1.74, -5.0, -1.8, 0.5], "optB88-vdW": [0.78, 1.66, -4.1, -1.1, 1.1], "RPBE": [0.66, 1.68, -4.3, -1.2, 1.0], "bonds_at_the_saddle": "O–H 1.29 Å", "log10_prefactor": 13.6}, {"step": "OH* + I* → HI* + O*", "times": "2", "rev-vdW-DF2": [1.69, 1.73, -4.3, -1.3, 0.8], "r²SCAN+rVV10": [1.9, 1.97, -6.9, -3.5, -1.1], "optB88-vdW": [1.69, 1.73, -4.3, -1.4, 0.7], "RPBE": [1.79, 1.88, -5.9, -2.7, -0.4], "bonds_at_the_saddle": "I–H 1.72 Å, H–O 1.90 Å", "log10_prefactor": 13.8}, {"step": "HI* → HI(g)", "times": "2", "rev-vdW-DF2": [0.97, 0.97, 5.2, 6.8, 8.0], "r²SCAN+rVV10": [1.07, 1.07, 4.1, 5.9, 7.2], "optB88-vdW": [0.96, 0.96, 5.3, 7.0, 8.1], "RPBE": [0.42, 0.42, 11.0, 11.7, 12.1], "log10_prefactor": 15.4}]}, {"dose": "CH3OH", "sum": "3 CH3OH(g) + 2 O* → 3 HCHO(g) + 2 H2O(g) + 2 H*", "steps": [{"step": "CH3OH(g) → CH3OH*", "times": "3", "rev-vdW-DF2": [-1.04, 0.0, 5.2, 5.1, 5.1], "r²SCAN+rVV10": [-1.2, 0.0, 5.2, 5.1, 5.1], "optB88-vdW": [-1.05, 0.0, 5.2, 5.1, 5.1], "RPBE": [-0.45, 0.0, 5.2, 5.1, 5.1]}, {"step": "CH3OH* + O* → CH3O* + OH*", "times": "3", "note": "Its lowest proposed path had no saddle. Any further barrier is the height of a pose on that path over the lowest one.", "rev-vdW-DF2": [-0.95, 0.0, 13.0, 13.1, 13.1], "r²SCAN+rVV10": [-1.02, 0.0, 13.0, 13.1, 13.1], "optB88-vdW": [-1.0, 0.0, 13.0, 13.1, 13.1], "RPBE": [-1.03, 0.1, 11.7, 11.9, 12.0], "log10_prefactor": 13.1}, {"step": "CH3O* → HCHO* + H*", "times": "3", "rev-vdW-DF2": [-0.13, 0.72, 6.2, 7.3, 8.0], "r²SCAN+rVV10": [-0.24, 0.7, 6.4, 7.4, 8.2], "optB88-vdW": [-0.03, 0.8, 5.3, 6.6, 7.4], "RPBE": [0.1, 0.79, 5.4, 6.6, 7.5], "bonds_at_the_saddle": "C–H 1.57 Å", "log10_prefactor": 13.6}, {"step": "HCHO* → HCHO(g)", "times": "3", "rev-vdW-DF2": [2.52, 2.52, -9.2, -4.6, -1.4], "r²SCAN+rVV10": [2.84, 2.84, -12.5, -7.4, -3.8], "optB88-vdW": [2.46, 2.46, -8.5, -4.0, -0.9], "RPBE": [1.75, 1.75, -1.0, 2.2, 4.4], "log10_prefactor": 17.6}, {"step": "2 OH* → H2O* + O*", "times": "2", "note": "Its lowest proposed path had no saddle. Any further barrier is the height of a pose on that path over the lowest one.", "rev-vdW-DF2": [0.94, 0.94, 3.2, 4.7, 5.8], "r²SCAN+rVV10": [1.05, 1.05, 2.0, 3.7, 4.9], "optB88-vdW": [0.99, 0.99, 2.7, 4.3, 5.4], "RPBE": [1.0, 1.23, -0.4, 1.7, 3.2], "log10_prefactor": 13.0}, {"step": "H2O* → H2O(g)", "times": "2", "rev-vdW-DF2": [0.85, 0.85, 6.8, 8.2, 9.1], "r²SCAN+rVV10": [0.98, 0.98, 5.4, 7.1, 8.2], "optB88-vdW": [0.85, 0.85, 6.8, 8.2, 9.2], "RPBE": [0.47, 0.47, 10.8, 11.5, 12.0], "log10_prefactor": 15.7}, {"step": "H* + O* → OH*", "values": "as above"}]}]}, "competing_reactions": {"fastest_steps_of_each_reactant_and_ligand": {"MoO2I2*": [{"step": "MoO2I2* → MoO2I* + I*, with no saddle by assumption", "note": "Many starts of MoO2I2* fell apart as they relaxed on the learned potential PET-MAD, so the simulation lets it split and rejoin with no saddle, beside any path that has one. DFT didn't test that.", "reaction_energy_eV": {"rev-vdW-DF2": -0.19, "r²SCAN+rVV10": -0.22, "optB88-vdW": -0.2, "RPBE": -0.24}}, {"step": "MoO2I2* → MoO2I* + I*", "rev-vdW-DF2": [-0.19, 0.19, 10.7, 11.1, 11.3], "r²SCAN+rVV10": [-0.22, 0.18, 10.9, 11.2, 11.4], "optB88-vdW": [-0.2, 0.2, 10.6, 11.0, 11.3], "RPBE": [-0.24, 0.15, 11.2, 11.4, 11.6], "bonds_at_the_saddle": "Mo–I 3.27 Å", "log10_prefactor": 12.8}, {"step": "MoO2I2* → MoOI2* + O*", "values": "as above"}, {"step": "MoO2I2* → MoO2I2(g)", "rev-vdW-DF2": [7.06, 7.06, -56.3, -43.4, -34.3], "r²SCAN+rVV10": [7.81, 7.81, -64.3, -50.0, -39.9], "optB88-vdW": [6.9, 6.9, -54.6, -41.9, -33.0], "RPBE": [4.81, 4.81, -32.3, -23.5, -17.4], "log10_prefactor": 18.7}], "CH3OH*": [{"step": "CH3OH* + O* → CH3O* + OH*", "values": "as above"}, {"step": "CH3OH* → CH3O* + H*", "rev-vdW-DF2": [-1.73, 0.3, 11.7, 11.9, 12.1], "r²SCAN+rVV10": [-1.87, 0.37, 11.0, 11.3, 11.6], "optB88-vdW": [-1.78, 0.32, 11.5, 11.8, 12.0], "RPBE": [-1.7, 0.43, 10.3, 10.8, 11.2], "bonds_at_the_saddle": "O–H 1.30 Å", "log10_prefactor": 14.6}, {"step": "CH3OH* → CH3* + OH*", "rev-vdW-DF2": [-2.3, 0.79, 6.3, 7.7, 8.6], "r²SCAN+rVV10": [-2.55, 0.77, 6.6, 7.8, 8.8], "optB88-vdW": [-2.31, 0.72, 7.0, 8.2, 9.1], "RPBE": [-2.26, 0.74, 6.8, 8.1, 9.0], "bonds_at_the_saddle": "C–O 2.04 Å", "log10_prefactor": 14.6}, {"step": "CH3OH* → CH3OH(g)", "rev-vdW-DF2": [1.04, 1.04, 5.8, 7.6, 8.8], "r²SCAN+rVV10": [1.2, 1.2, 4.1, 6.2, 7.6], "optB88-vdW": [1.05, 1.05, 5.7, 7.5, 8.7], "RPBE": [0.45, 0.45, 12.0, 12.7, 13.1], "log10_prefactor": 16.7}]}, "the_precursor_alone": {"about": "One dose and purge of the precursor on the clean face at 400 °C, in rev-vdW-DF2's simulation.", "gases_given_off_less_taken_up_per_nm2": {"MoO2I2(g)": -10, "MoOI3(g)": 5.5, "I2(g)": 2.0, "MoI4(g)": 0.052, "I(g)": 0.015}, "left_on_each_nm2": {"O*": 15}, "doubt": "For its gases to leave at 400 °C, the model's crowding has to weaken their binding: MoOI3's by at least 4.7 eV and I2's by at least 3.1 eV. On a real face they may stay, or react in another way.", "one_of_its_routes": "MoO2I2(g) → 1/3 Mo(s) + 2/3 MoOI3(g) + 4/3 O*", "steps": [{"step": "MoO2I2(g) → MoO2I2*", "values": "as above"}, {"step": "MoO2I2* → MoOI2* + O*", "times": "2/3", "values": "as above"}, {"step": "MoO2I2* → MoO2I* + I*, with no saddle by assumption", "times": "1/3", "values": "as above"}, {"step": "MoO2I* → MoO2* + I*", "times": "1/3", "rev-vdW-DF2": [-0.94, 0.13, 10.8, 11.1, 11.2], "r²SCAN+rVV10": [-0.99, 0.1, 11.1, 11.3, 11.4], "optB88-vdW": [-0.94, 0.13, 10.8, 11.1, 11.2], "RPBE": [-1.11, 0.1, 11.2, 11.3, 11.5], "bonds_at_the_saddle": "Mo–I 3.26 Å", "log10_prefactor": 12.2}, {"step": "MoOI2* + I* → MoOI3*", "times": "2/3", "rev-vdW-DF2": [0.93, 0.96, 1.7, 3.5, 4.8], "r²SCAN+rVV10": [1.02, 1.04, 0.8, 2.8, 4.1], "optB88-vdW": [0.85, 0.9, 2.4, 4.0, 5.2], "RPBE": [1.04, 1.08, 0.5, 2.5, 3.9], "bonds_at_the_saddle": "Mo–I 3.24 Å", "log10_prefactor": 12.0}, {"step": "MoOI3* → MoOI3(g)", "times": "2/3", "rev-vdW-DF2": [7.51, 7.51, -59.8, -46.0, -36.4], "r²SCAN+rVV10": [8.11, 8.11, -66.3, -51.4, -40.9], "optB88-vdW": [7.34, 7.34, -58.0, -44.6, -35.1], "RPBE": [5.24, 5.24, -35.6, -26.1, -19.4], "log10_prefactor": 20.0}, {"step": "MoO2* → MoO* + O*", "times": "1/3", "rev-vdW-DF2": [0.12, 0.96, 3.1, 4.9, 6.2], "r²SCAN+rVV10": [0.07, 0.96, 3.2, 4.9, 6.2], "optB88-vdW": [0.12, 0.91, 3.6, 5.3, 6.5], "RPBE": [0.03, 0.9, 3.7, 5.4, 6.6], "bonds_at_the_saddle": "Mo–O 2.34 Å", "log10_prefactor": 13.3}, {"step": "MoO* → Mo(s) + O*, as at a kink, with no saddle by assumption", "times": "1/3", "values": "as above"}]}, "by_thermodynamics": {"about": "Each reactant's most favourable overall reaction by itself or with the film, whatever its rate, among the calculated solids and this network's gases, by rev-vdW-DF2's free energy at 300 °C.", "MoO2I2": {"reaction": "Mo(s) + MoO2I2(g) → MoI2(s) + MoO2(s)", "electronic energy, and free energy at 200, 300 and 400 °C with each gas at 1 bar, in eV": {"rev-vdW-DF2": [-2.69, -1.48, -1.24, -1.01], "r²SCAN+rVV10": [-3.13, -1.92, -1.68, -1.45], "optB88-vdW": [-2.95, -1.74, -1.5, -1.27], "RPBE": [-0.73, 0.47, 0.71, 0.95]}, "agreement": "The functionals disagree on the sign at 300 °C, where they differ by up to 2.39 eV, or 186% of its mean size."}, "CH3OH": {"reaction": "5/2 Mo(s) + CH3OH(g) → Mo2C(s) + 1/2 MoO2(s) + 2 H2(g)", "electronic energy, and free energy at 200, 300 and 400 °C with each gas at 1 bar, in eV": {"rev-vdW-DF2": [-1.41, -2.13, -2.19, -2.26], "r²SCAN+rVV10": [-1.32, -2.03, -2.09, -2.16], "optB88-vdW": [-1.53, -2.25, -2.31, -2.38], "RPBE": [-0.63, -1.35, -1.41, -1.48]}, "agreement": "The functionals agree on the sign at 300 °C, where they differ by up to 0.90 eV, or 45% of its mean size."}}, "decomposition_in_the_gas": {"method": "Single points in Gaussian bases in our DFT code, on PBE0-D3(BJ) structures, for the single steps that a search with the learned potential OrbMol-v2 found likeliest. Saddles have transition-state theory's rates, and bonds that break without one a ceiling, from rejoining at every collision. The rates are for 10 Pa of the vapour in 100 Pa of N2, and are forward ones alone, so less is lost where the products rejoin. Surfaces, chains and routes of several steps aren't counted, and can be far faster. Against 5 measured rates of silanes' and aluminium alkyls' eliminations at high pressure, the rates were off by a mean factor of 18.1 in ωB97M-V, 19.8 in PBE0-D3(BJ) and 86.0 in r²SCAN-D4. As free-energy barriers, in ωB97M-V, 8 differences between them of over 0.2 eV (0.68 on average) were 29% off, and 100% had the right sign. So ωB97M-V missed our pass mark (tenfold, with differences under 50% off and 85% right in sign). No transition metal's rate was checked, nor the slowing at low pressure. These rates aren't in the simulation.", "MoO2I2": {"fastest_at_400_°C": "MoO2I2 → MoO2I + I", "log10 of a ceiling on the calculated channels' forward rate per second at 200, 300 and 400 °C": {"ωB97M-V": [-12.8, -8.4, -5.3], "PBE0-D3(BJ)": [-15.4, -10.5, -7.0], "r²SCAN-D4": [-16.6, -11.4, -7.8], "ωB97M(2)": [-16.1, -11.0, -7.5], "CCSD(T)": [-15.3, -10.3, -6.9]}}, "CH3OH": {"fastest_at_400_°C": "CH3OH → CH3 + OH", "log10 of a ceiling on the calculated channels' forward rate per second at 200, 300 and 400 °C": {"ωB97M-V": [-27.2, -20.1, -15.0], "PBE0-D3(BJ)": [-26.3, -19.3, -14.4], "r²SCAN-D4": [-24.5, -17.9, -13.2], "ωB97M(2)": [-27.5, -20.3, -15.2], "CCSD(T)": [-26.8, -19.7, -14.8]}}}}, "simulated_growth": {"about": "Simulated every 25 °C. Growth is the metal's atoms a nm² in the last cycle, and counts from 0.15. It's unlimited, as in chemical vapour deposition, if it's over 30 or if a dose of the precursor by itself still deposits over a quarter as much after 200 to 1,900 s of it, on the shared steps, which lack any traps or routes that this cycle's add. That deposit may then still be changing, by tenfold or more. What one reactant deposits otherwise is named at about that share, and etching is a net loss of the metal. Such rates assume an endless supply of gas. Self-limited growth needn't be saturated, since the cycle may clear the residues that stop a reactant by itself. A window is where growth is self-limited, the metal's share of the deposit is within 9 at.% of the film's, the precursor doesn't go on depositing with its residues, and no foreign solid is named. One is named only if it's favoured at the end of every dose (in unlimited growth, of the precursor's), among the elements and the incomplete set of compounds, nearly all binary, that were calculated. The face also has to hold over one atom a nm² of each of its foreign elements, even if only in whole ligands, so a solid may be favoured within a window too. Of several, the one that gains most for each of its atoms is named, though another may be more stable. All four functionals put every checked deposition from a halide, a carbonyl or RuO4 too far uphill, by about half of its enthalpy's mean size, so a lack of growth, or etching, may be false even where they agree.", "doubt": "In the model all sites are alike, and each fragment and top has the best place that was found, so on this face every site can act as the step's edge, and the terraces have no paths of their own. MoO3 leaves as fast as its vapour pressure in the model allows at 650 °C in rev-vdW-DF2. That rate is an upper bound, and the pressure can be several powers of ten off, so any etching, onset or end of growth there is unsure. In rev-vdW-DF2 MoO2I2's dose is over 10,000 times its vapour pressure at 50 to 75 °C, so it would probably just condense there. The model doesn't let it, so any growth there may be false. Near or below the simulated amounts of O*, DFT's layers rebuild the face or react, so their saturation is unsure, and a real face may go on reacting.", "rev-vdW-DF2": {"outcomes": {"50 to 225 °C": "no growth of Mo, with solid MoO2 favoured", "250 to 325 °C": "no growth of Mo, with solid MoO2 favoured; the precursor by itself deposits more if its residues can form MoO2", "350 to 650 °C": "no growth of Mo, with solid MoO2 favoured"}, "°C": [100, 150, 200, 250, 300, 350, 400], "Mo in a cycle": [0, 0, 0.023, 0, 0, 0, 0], "Mo from the precursor alone": [0, 0, 0.023, 0.027, 0, 0, 0], "the same if its residues can form solids": [0, 0, 0.024, 0.36, 1.1, 0.02, 0], "still_changing_in_the_last_cycle": "200 °C", "earlier_cycles_that_did_grow_where_the_last_doesn't,_if_ten_or_more": {"225 °C": 16}, "at_400_°C_where_the_cycles_give_no_growth": {"left_on_each_nm2": {"O*": 16}, "most_limiting_step": "The face is still slowly filling with O, of which the doses remove less than they bring."}}, "r²SCAN+rVV10": {"outcomes": {"50 to 650 °C": "no growth of Mo, with solid MoO2 favoured"}, "°C": [100, 150, 200, 250, 300, 350, 400], "Mo in a cycle": [0, 0, 0, 0, 0, 0, 0], "Mo from the precursor alone": [0, 0, 0, 0.029, 0, 0, 0], "at_400_°C_where_the_cycles_give_no_growth": {"left_on_each_nm2": {"O*": 17}, "most_limiting_step": "The face is still slowly filling with O, of which the doses remove less than they bring."}}, "optB88-vdW": {"outcomes": {"50 to 225 °C": "no growth of Mo, with solid MoO2 favoured", "250 to 350 °C": "no growth of Mo, with solid MoO2 favoured; the precursor by itself deposits more if its residues can form MoO2", "375 to 650 °C": "no growth of Mo, with solid MoO2 favoured"}, "°C": [100, 150, 200, 250, 300, 350, 400], "Mo in a cycle": [0, 0, 0.014, 0, 0, 0, 0], "Mo from the precursor alone": [0, 0, 0.028, 0.027, 0, 0, 0], "the same if its residues can form solids": [0, 0.035, 0.023, 0.29, 1.1, 0.74, 0.0093], "still_changing_in_the_last_cycle": "200 °C", "earlier_cycles_that_did_grow_where_the_last_doesn't,_if_ten_or_more": {"225 °C": 12}, "at_400_°C_where_the_cycles_give_no_growth": {"left_on_each_nm2": {"O*": 17}, "most_limiting_step": "The face is still slowly filling with O, of which the doses remove less than they bring."}}, "RPBE": {"outcomes": {"50 to 500 °C": "no growth of Mo", "525 to 550 °C": "etching", "575 to 650 °C": "the equations couldn't be integrated"}, "°C": [100, 150, 200, 250, 300, 350, 400], "Mo in a cycle": [0, 0, 0, 0, 0, 0, 0], "Mo from the precursor alone": [0, 0, 0, 0, 0, 0, -0.0052], "at_400_°C_where_the_cycles_give_no_growth": {"left_on_each_nm2": {"MoO3*": 3.4, "O*": 2.8}}}, "rev-vdW-DF2, if every adsorbate crowds every other": {"50 to 225 °C": "no growth of Mo, with solid MoO2 favoured", "250 to 325 °C": "no growth of Mo, with solid MoO2 favoured; the precursor by itself deposits more if its residues can form MoO2", "350 to 525 °C": "no growth of Mo, with solid MoO2 favoured", "550 to 650 °C": "self-limited growth, with solid MoO2 favoured"}, "rev-vdW-DF2, if a metal atom can join or leave the film with one halogen, as at a kink": {"50 to 225 °C": "no growth of Mo, with solid MoO2 favoured", "250 to 325 °C": "no growth of Mo, with solid MoO2 favoured; the precursor by itself deposits more if its residues can form MoO2", "350 to 650 °C": "no growth of Mo, with solid MoO2 favoured"}}, "one_simulated_cycle": {"about": "Cycle 100 of rev-vdW-DF2's simulation at 400 °C, on each nm². Only the largest amounts are given.", "doses": [{"dose": "MoO2I2", "gases_given_off_less_taken_up": {}, "left_after_its_purge": {"O*": 16}}, {"dose": "CH3OH", "gases_given_off_less_taken_up": {"H2(g)": 0.76, "CH3OH(g)": -0.76, "HCHO(g)": 0.75}, "left_after_its_purge": {"O*": 16}}]}, "simulated_window_up_to_400_°C": {"rev-vdW-DF2": "none", "r²SCAN+rVV10": "none", "optB88-vdW": "none", "RPBE": "none", "agreement": "No functional has one.", "rev-vdW-DF2, if every adsorbate crowds every other": "none", "rev-vdW-DF2, if a metal atom can join or leave the film with one halogen, as at a kink": "none"}}